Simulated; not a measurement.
{"formula": "Sc2(TeO3)3", "space_group": "Pnma", "property": "relaxed structure and formation energy", "method": {"name": "r²SCAN", "program": "our DFT code", "known_error": "On oxides and halides in our tests, it missed measured formation enthalpies by 0.07 eV per atom and volumes by 1% on average. Its competing phases and elements may have used any of our builds. Put on one zero, their energies agreed within 0.13 meV per atom in nine of ten, but about one magnetic run in fifty ended in another state."}, "notes": ["A learned potential took the relaxation's first steps, and DFT finished it. No distortion of lower symmetry was looked for, except any that an order of spins or orbitals brings, so the crystal may be unstable against one.", "The values with spin–orbit coupling rest on a further run, with no atom moved. All the others leave it out. In our tests on six compounds, our DFT code and VASP differed by 0.01 eV per atom on average in the coupling's effect on the formation energy.", "The hull is built from a list of measured and predicted phases of these elements, in the same method. Most of those were relaxed by a learned potential and then loosely by DFT, which in a few left the potential's cell as it was.", "In our tests the cohesive energies of 22 transition metals missed by 0.4 eV per atom on average, and a compound carries its elements' errors in proportion.", "A label such as Te1 counts that element's sites, in the structure's order.", "The formation energy is relative to hcp Sc (ferromagnetic in r²SCAN, unlike the real metal; the moments lower that metal by about 40 meV per Sc atom), trigonal Te and O₂ molecules.", "The gap in r²SCAN is typically 20 to 30% too narrow, by our tests."], "structure": {"cell": {"a": 8.037, "b": 18.213, "c": 5.398}, "sites": [["Sc", "8d", 0.1854, 0.0637, 0.2094], ["Te", "4c", 0.1488, 0.25, 0.2732], ["Te", "8d", 0.135, 0.6292, 0.1882], ["O", "4c", 0.3533, 0.25, 0.45], ["O", "8d", 0.0626, 0.5716, 0.9038], ["O", "8d", 0.1513, 0.1227, 0.5371], ["O", "8d", 0.182, 0.5407, 0.3794], ["O", "8d", 0.2058, 0.1719, 0.0538]], "relaxed_in": "r²SCAN", "before_relaxation": {"source": "a guess, made by putting other elements into another crystal's structure, and relaxing or resizing it with learned potentials", "space_group": "Pnma", "cell": {"a": 8.031, "b": 18.228, "c": 5.417}, "sites": [["Sc", "8d", 0.1868, 0.0634, 0.2083], ["Te", "4c", 0.1496, 0.25, 0.2715], ["Te", "8d", 0.1337, 0.63, 0.1877], ["O", "4c", 0.3512, 0.25, 0.4588], ["O", "8d", 0.0623, 0.572, 0.9016], ["O", "8d", 0.1516, 0.1237, 0.5331], ["O", "8d", 0.182, 0.5407, 0.3783], ["O", "8d", 0.212, 0.1718, 0.0525]]}}, "values": {"formation_energy_eV_per_atom": -2.092, "energy_above_hull_meV_per_atom": 0, "cohesive_energy_eV_per_atom": 4.98, "band_gap_eV": 3.76, "gap_is_direct": true, "least_direct_gap_eV": 3.76, "density_g_per_cm3": 5.18, "volume_Å3_per_atom": 14.11, "magnetic_order": "none", "formation_energy_with_spin_orbit_eV_per_atom": -2.08, "band_gap_with_spin_orbit_eV": 3.69, "least_direct_gap_with_spin_orbit_eV": 3.69, "dimensions_of_bonding": 3, "is_polar": false, "nearest_neighbours_Å": {"Te–O": 1.9, "Sc–O": 2.09}, "neighbours": {"Sc": "6 O at 2.09 to 2.29 Å [ScO₆ octahedron, angles 72 to 104°]", "Te1": "3 O (1 at 1.90 and 2 at 1.91 Å) [TeO₃ trigonal pyramid]", "Te2": "5 O (3 at 1.91 to 1.95 and 2 at 2.48 to 2.55 Å) [TeO₃ trigonal pyramid]", "O1": "1 Te at 1.90 Å", "O2 and O4": "1 Te at 1.95 Å and 2 Sc at 2.09 to 2.29 Å", "O3": "1 Te at 1.91 Å and 1 Sc at 2.09 Å (Te–O–Sc 106°)", "O5": "2 Te at 1.91 and 2.48 Å and 1 Sc at 2.15 Å"}, "shortest_distances_of_other_pairs_Å": {"Sc–Sc": 3.71}, "lowest_mixture_of_other_formulas": [{"formula": "Sc2Te5O13", "space_group": "P-1", "share_of_atoms": 0.794, "formation_energy_eV_per_atom": -1.791, "structure_is_from": "the Materials Project"}, {"formula": "Sc6TeO12", "space_group": "R-3", "share_of_atoms": 0.201, "formation_energy_eV_per_atom": -3.33, "structure_is_by_analogy": true}, {"formula": "Te", "share_of_atoms": 0.005}], "energy_above_that_mixture_meV_per_atom": -1}, "measured": ["Measured on Sc2Te3O9 (P21/c): volume 14.97 Å³/atom (298 K, diffraction)."], "notes_on_the_results": {"notes": ["Through its 6 O, Sc shares edges with 2 Te, and corners with 4 Sc (Sc–O–Sc 122 to 135°) and 3 Te. Through its 3 O, Te1 shares corners with 2 Sc and 4 Te (Te–O–Te 107 to 149°). Through its 5 O, Te2 shares edges with 2 Sc, and corners with 2 Sc and 3 Te (Te–O–Te 107 to 149°).", "Another structure of this formula, a measured one (COD 4338818) in space group P2_1/c, lies 7 meV per atom above the crystal.", "The relaxed crystal is itself among the listed phases, one built by analogy with a form of In₂Te₃O₉.", "No moments survive from a start with parallel spins.", "The band gap is direct, at Γ."]}, "run_times": {"relaxation_and_ground_state": ["The learned potential PET-MAD, first guess at the structure, which DFT may not use (56 atoms): 13 s on 4 vCPUs (Intel Xeon).", "Our DFT code, r²SCAN single point, 2 runs (56 atoms): 15 s (48 k-points) and 31 s (12 k-points, spin-polarised) on 16 vCPUs.", "Our DFT code, r²SCAN single point (56 atoms, 8 k-points): 30 s on 4 vCPUs (Intel Xeon).", "Our DFT code, r²SCAN relaxation (56 atoms, 12 k-points, 7 steps): 17 s on 16 vCPUs (AMD EPYC).", "Our DFT code, r²SCAN single point with band energies, 2 runs (56 atoms, 12 k-points): 14 s (bands at 9 k-points) and 33 s (bands at 32 k-points) on 16 vCPUs (Intel Xeon).", "Our DFT code, r²SCAN+SOC single point with band energies (56 atoms, 8 k-points, bands at 11 k-points): 87 s on 16 vCPUs (Intel Xeon).", "Together these used 55 vCPU-minutes."]}}